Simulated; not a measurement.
{"formula": "Ba2Ru7O18", "space_group": "P-1", "property": "surface energy and band edges", "of": {"face": "(0 1 1)", "termination": "O (out of 3 O), with O at 0.17 Å, Ru at 0.27 Å, 2 O (out of 3 O) at 1.14 Å and Ru at 1.29 Å beneath it as cut"}, "method": {"name": "r²SCAN on a slab", "program": "dft", "known_error": "Magnets with a gap are untested, and on ten faces of other crystals ionisation energies were on average 0.8 eV too low in r²SCAN and 0.4 eV off in HSE06, and up to 1.7 and 1.1 too low."}, "notes": ["The slab was started in the crystal's magnetic order, and no other was tried at the face.", "The band edges given are the crystal's own.", "The surface stress is rough: in our test on one face of a metal, it went from 0.8 to 1.9 N/m with the mesh and the thickness.", "The moments are sizes, for each element's outermost atoms, however deep those lie. Each is within a sphere whose radius is about 0.4 of its atom's shortest bond, so a change in that bond at the face changes the value by that alone.", "The cut isn't flat, but goes round some atoms.", "The cut breaks 11.4 Ba–O (2.85 to 3.02 Å) and 8.5 Ru–O (1.91 to 2.06 Å) bonds per nm², for the two new faces together.", "The slab's atoms weren't shaken in DFT, so any distortion that orders the orbitals at the face may have been missed. In our tests with a U on six faces whose ions have a choice of orbitals, shaking lowered two surface energies, by 12 and 23%.", "The slab is bare and stoichiometric. A learned potential (PET-OMat) chose its cut and starting positions, from which r²SCAN relaxed it, with its middle held. A reconstruction may have been missed.", "The remaining notes are on the crystal's structure and ground state.", "A non-collinear magnetic order, of which none was calculated, may be lower.", "r²SCAN can choose the wrong magnetic order, or give one to a crystal that really has none."], "caution": "Some of these results are doubtful; see the notes after them.", "values": {"surface_energy_J_per_m2": 1.0, "ionisation_energy_eV": 5.35, "electron_affinity_eV": 5.14, "work_function_eV": 5.25, "gap_at_face_eV": 0.0, "tensile_surface_stress_averaged_over_directions_N_per_m": 0.1, "outer_atoms_move_out_from_slab_middle_A": {"O": -0.14}, "moment_within_spheres_of_topmost_atoms_μB": {"Ru": 0.85}, "their_moment_within_spheres_in_the_crystal_μB": {"Ru": 0.79}}, "structure": {"cell": {"a": 6.775, "b": 7.16, "c": 7.507, "alpha": 93.48, "beta": 94.39, "gamma": 115.28}, "sites": [["Ba", "2i", 0.3193, 0.691, 0.1255], ["Ru", "1a", 0, 0, 0], ["Ru", "2i", 0.176, 0.3841, 0.6998], ["Ru", "2i", 0.1973, 0.8772, 0.6823], ["Ru", "2i", 0.3917, 0.2775, 0.3822], ["O", "2i", 0.0849, 0.2675, 0.9146], ["O", "2i", 0.0868, 0.7688, 0.4459], ["O", "2i", 0.1, 0.1297, 0.2529], ["O", "2i", 0.0999, 0.6011, 0.7702], ["O", "2i", 0.2727, 0.9943, 0.9276], ["O", "2i", 0.2902, 0.1738, 0.612], ["O", "2i", 0.3169, 0.512, 0.4854], ["O", "2i", 0.4801, 0.5605, 0.81], ["O", "2i", 0.4927, 0.9129, 0.6673]], "relaxed_in": "r²SCAN", "starting_structure": "a calculated one from the Materials Project", "slab": {"atoms": 270, "thickness_A": 23.2, "surface_cell": {"a": 11.24, "b": 13.55, "gamma": 112.4}}}, "ground_state": {"method": "r²SCAN", "program": "dft", "energy_above_hull_meV_per_atom": 0, "magnetic_order": "antiferromagnetic"}, "notes_on_the_results": {"notes": ["The slab has no gap. That may be because its faces have states of their own, but also because its d or f electrons have filled other orbitals than in the crystal, so all its values are doubtful.", "HSE06 wasn't run on this slab, and so gives no band edges, but it gives the crystal a gap of 1.14 eV.", "The remaining notes are on the crystal's structure and ground state.", "Against the structure on which the magnetic orders were first compared, the lowest one's relaxation shifts atoms by up to 0.07 Å.", "Without a U, the gap in r²SCAN of a compound with moments on an open d shell can be several times too narrow.", "The ground state leaves out spin–orbit coupling, which is strong on Ru, and can change or remove the moments, and with them the order and any gap."]}, "run_times": {"this_property": ["The learned potential PET-OMat, first guess at the structure, which DFT may not use (54 atoms): 10 s on 4 vCPUs (Intel Xeon).", "The learned potential PET-OMat, screening and relaxations of candidate slabs, 6 runs: from 8 s (at most 96 atoms) to 12 min (at most 200 atoms, 13 faces) on 16 vCPUs, summing to 20 min.", "r²SCAN single point, 7 runs (spin-polarised): from 3.9 min (54 atoms, 280 k-points) to 16 h (270 atoms, 20 k-points, cell with vacuum) on 32 vCPUs, summing to 18 h.", "r²SCAN single point, 9 runs (spin-polarised): from 86 s (54 atoms, 54 k-points) to 1.7 h (162 atoms, 9 k-points, cell with vacuum) on 16 vCPUs, summing to 3.2 h.", "r²SCAN relaxation in a fixed cell, with its SCF unconverged, 2 runs (108 atoms, spin-polarised, cell with vacuum): 43 min (8 k-points) and 46 min (9 k-points) on 16 vCPUs (AMD EPYC).", "r²SCAN relaxation in a fixed cell, 8 runs (spin-polarised, cell with vacuum): from 63 min (162 atoms, 4 k-points, 8 steps) to 6.8 h (270 atoms, 12 k-points, 5 steps) on 32 vCPUs, summing to 24 h.", "r²SCAN relaxation in a fixed cell (108 atoms, 9 k-points, spin-polarised, cell with vacuum, 8 steps): 68 min on 16 vCPUs (AMD EPYC).", "r²SCAN single point with band energies, 3 runs (162 atoms, spin-polarised, cell with vacuum): from 54 min to 90 min (both of those: 9 k-points, bands at 14 k-points) on 32 vCPUs (AMD EPYC), summing to 3.4 h.", "r²SCAN single point with band energies, 2 runs (54 atoms, bands at 1 k-point, spin-polarised): 56 s (36 k-points) and 57 s (12 k-points) on 16 vCPUs.", "HSE06 single point with band energies (54 atoms, 12 k-points, bands at 5 k-points, spin-polarised): 20 min on 32 vCPUs (Intel Xeon).", "HSE06 single point, with its SCF unconverged, 4 runs (108 atoms, spin-polarised, cell with vacuum): from 34 min (4 k-points) to 50 min (6 k-points) on 32 vCPUs, summing to 2.9 h.", "HSE06 single point, 2 runs (108 atoms, spin-polarised, cell with vacuum): 4.7 h (4 k-points) and 6.4 h (6 k-points) on 32 vCPUs (AMD EPYC).", "Together these used 2012 vCPU-hours.", "These runs were for 4 cuts of its faces together."]}}